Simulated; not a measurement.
{"formula": "B4C", "space_group": "R-3m", "property": "sound speeds, the Debye temperature, and rough estimates of the thermal conductivity", "method": {"name": "Christoffel's equation for sound, starting from the crystal as relaxed in r²SCAN+D3", "program": "dft", "run_in": "r²SCAN+D3", "by_quantity": ["Debye temperature, longitudinal speed of sound, transverse speed of sound: r²SCAN+D3, from the elastic constants"], "in_general": "The elastic constants, from strained cells in the ground state's own method, give the speeds and the Debye temperature. Cahill's model gives the conductivity of a glass, and Slack's formula a rough one for the crystal, with no scattering calculated and the anharmonicity guessed from Poisson's ratio. In our test on 51 measured crystals, with r²SCAN's elastic constants, Slack's was typically off by a factor of 2.6, either way. The ground state's own program gives the stresses. Our own scripts fit the elastic constants to them, and apply the published formulas.", "caveats": ["This is the ideal B₁₂(CCC) structure that was first published. Real boron carbide has mostly B₁₁C icosahedra and C–B–C chains, and a model of that is calculated apart."]}, "values": {"longitudinal_sound_speed_of_a_polycrystal_in_km/s": 13.97, "shear_sound_speed_of_a_polycrystal_in_km/s": 8.7, "Debye_mean_of_the_sound_speeds_in_km/s": 9.55, "highest_sound_speed_in_any_direction_in_km/s": 14.82, "lowest_sound_speed_in_any_direction_in_km/s": 7.73, "acoustic_impedance_of_a_polycrystal_in_MRayl": 35.0, "Debye_temperature_from_the_elastic_constants_in_K": 1464, "least_lattice_thermal_conductivity_at_300_K_by_Cahill's_model_in_W/(m_K)": 1.87, "lattice_thermal_conductivity_at_300_K_by_Slack's_formula_in_W/(m_K)": 81.7}, "structure": {"cell": {"a": 5.617, "c": 12.041}, "sites": [["B", "18h", 0.1079, 0.8921, 0.3861], ["B", "18h", 0.1659, 0.8341, 0.1405], ["C", "3a", 0, 0, 0], ["C", "6c", 0, 0, 0.11]], "relaxed_in": "r²SCAN+D3", "starting_structure": "a calculated one from the Materials Project"}, "notes_on_the_results": {"notes": ["Sound, from the elastic constants by the DFT code's r²SCAN+D3: in a polycrystal 13.97 km/s lengthwise and 8.70 in shear, from a bulk modulus of 236 GPa, a shear modulus of 190 GPa and a density of 2.51 g/cm³. Its acoustic impedance is 35.0 MRayl.", "The three waves' speeds in km/s are 14.51, 9.20 and 7.73 along a; 14.82, 7.88 and 7.88 along c. Over all directions they range from 7.73 to 14.82.", "Debye temperature: 1464 K, from a mean speed of 9.55 km/s, which is over the single crystal's directions and weights the slowest waves most.", "Cahill's model gives 1.87 W/(m K) at 300 K for the conductivity that its lattice would have as a glass, which is roughly the least that it could have.", "Slack's formula gives 82 W/(m K) at 300 K, for 15 atoms in the primitive cell and a Grüneisen parameter of 1.22, which is only guessed from Poisson's ratio, 0.18. No scattering of phonons was calculated."]}, "run_times": {"this_calculation": ["r²SCAN+D3 relaxation in a fixed cell for the elastic constants, 4 runs (15 atoms, 175 k-points, 5 steps): 18 to 24 s each on 16 vCPUs (Intel Xeon), summing to 83 s.", "r²SCAN+D3 relaxation in a fixed cell for the elastic constants (15 atoms, 175 k-points, 2 steps): 15 s on 4 vCPUs (Intel Xeon).", "Together these used 23 vCPU-minutes."]}}